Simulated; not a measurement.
{"formula": "CsSnBrF2", "space_group": "Cm", "property": "electric field gradients and quadrupole couplings", "method": {"name": "r²SCAN+rVV10", "program": "dft", "known_error": "In our tests on 74 crystals, 83 quadrupole couplings of various elements lay typically 10% from the measured ones, and within 25% four times in five, though small ones can be far off."}, "notes": ["The gradients are for atoms at rest. Vzz is the tensor's principal value of largest size. A coupling is the size of eQVzz/h, for the isotope's tabulated quadrupole moment Q (Stone, IAEA, INDC(NDS)-0833, 2021).", "Spin–orbit coupling is left out, which can move the gradients at and beside Sn. In our tests it moved some heavy elements' by next to nothing, and Bi's in Bi₂Se₃ by over half.", "The remaining notes are on the crystal's structure and ground state.", "The gap of a halide in r²SCAN+rVV10 is typically 25 to 35% too narrow, by our tests."], "caution": "The crystal's structure or ground state is in some doubt; see the notes after the results.", "values": {"sites": {"Cs": {"Vzz_1e21_V_per_m2": -5.92, "asymmetry": 0.18, "isotope": "133Cs", "quadrupole_coupling_size_MHz": 0.491, "highest_NQR_line_MHz": 0.105}, "Sn": {"Vzz_1e21_V_per_m2": -23.4, "asymmetry": 0.36}, "Br": {"Vzz_1e21_V_per_m2": 13.9, "asymmetry": 0.16, "Vzz_axis": "towards a neighbouring Sn", "isotope": "79Br", "quadrupole_coupling_size_MHz": 104, "highest_NQR_line_MHz": 52.2}, "F": {"Vzz_1e21_V_per_m2": 7.83, "asymmetry": 0.34}}}, "structure": {"cell": {"a": 6.14, "b": 6.254, "c": 7.359, "beta": 109.44}, "sites": [["Cs", "2a", 0, 0, 0], ["Sn", "2a", 0.3686, 0, 0.554], ["Br", "2a", 0.6304, 0, 0.2972], ["F", "4b", 0.098, 0.2822, 0.7236]], "relaxed_in": "r²SCAN+rVV10", "starting_structure": "a calculated one, made by putting other elements into a structure from the Materials Project or the Crystallography Open Database and relaxing it with the learned potential PET-OMat"}, "ground_state": {"method": "r²SCAN+rVV10", "program": "dft", "energy_above_hull_meV_per_atom": 40, "magnetic_order": "none"}, "notes_on_the_results": {"notes": ["By Löwdin's projections, Br's p orbital along the axis of Vzz holds 1.69 electrons, and the two across it 1.85 each on average. These counts move charge from anions to cations, so they compare only between sites with like neighbours, and to about 0.03 electron. In our tests an imbalance of under 0.2 electron followed the gradient poorly.", "The remaining notes are on the crystal's structure and ground state.", "The crystal's relaxation moved far from the starting structure."]}, "run_times": {"this_property": ["r²SCAN+rVV10 single point with electric field gradients (5 atoms, 300 k-points): 20 s on 4 vCPUs (Intel Xeon).", "r²SCAN+rVV10 single point (5 atoms, 300 k-points): 27 s on 4 vCPUs (Intel Xeon).", "Together these used 3.1 vCPU-minutes."]}}